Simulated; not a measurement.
{"formula": "YNi4CuSn2", "space_group": "R-3m", "property": "optical response and colour of a metal", "method": {"name": "r²SCAN", "program": "dft", "known_error": "In our tests on 21 metals, its reflectance near 633 nm missed the measured one by 4 percentage points in the median, but by 19 to 28 in copper, TiN and AuAl₂, and in an earlier test by 38 in VN."}, "notes": ["The spectrum is that of independent particles, without local fields or spin–orbit coupling. The free electrons' damping isn't calculated, but taken as 0.1 eV. The transitions between bands are smeared by 0.1 eV, and their lifetimes, which would smooth peaks and dips, are left out.", "A reflectance is a flat surface's at normal incidence, and the colour is that of its mirror reflection in daylight. They and ε are means over polarisations. The film is free-standing and has that mean ε, and the sunlight is AM1.5G. The sphere is far smaller than the wavelength, and a value for a range is a mean over photon energy.", "The lowest plasmon is taken as the first energy at which ε₁ rises through zero with an ε₂ under 2, or under 5 if that zero is sharp. The strongest peak of energy loss can lie far higher. Over 8 eV ε₁ often grazes zero, so the plasmon can be many eV wide, and another zero could have counted. Its energy hasn't been tested against measurement."], "structure": {"cell": {"a": 4.195, "c": 24.573}, "sites": [["Y", "3a", 0, 0, 0], ["Ni", "6c", 0, 0, 0.1331], ["Ni", "6c", 0, 0, 0.4035], ["Cu", "3b", 0, 0, 0.5], ["Sn", "6c", 0, 0, 0.2402]], "relaxed_in": "r²SCAN", "starting_structure": "a calculated one from the Alexandria database"}, "values": {"unscreened_plasma_energy_of_free_electrons_eV": 4.66, "least_unscreened_plasma_energy_over_polarisations_eV": 3.31, "polarisation_of_plasmon_and_onset": "across c", "lowest_plasmon_eV": 13.83, "interband_onset_eV": null, "reflectance_percent": {"450 nm": 50, "550 nm": 58, "633 nm": 57, "650 nm": 58}, "permittivity_at_633_nm": {"ε1": -5.3, "ε2": 15}, "interband_ε2": {"0.5 eV": 95, "0.75 eV": 45, "1 eV": 26, "1.25 eV": 22, "1.5 eV": 17, "2 eV": 15, "3 eV": 6.4, "5 eV": 7.6}, "plasmonic_quality_−ε1/ε2_at_633_nm": 0.35, "colour_CIELAB": {"L*": 80, "a*": -4, "b*": 8, "C*": 8}, "sunlight_absorbed_by_an_opaque_piece_percent": 37, "daylight_through_a_10_nm_film_percent": 31, "width_of_hyperbolic_range_eV": 0.0, "absorption_of_a_small_sphere_in_water_um2_per_um3": {"400 to 700 nm": 26, "700 to 1350 nm": 5.9}, "mean_interband_ε2_from_800_to_2500_nm": 36}, "ground_state": {"method": "r²SCAN", "program": "dft", "energy_above_hull_meV_per_atom": 91, "magnetic_order": "none"}, "notes_on_the_results": {"notes": ["The free electrons' plasma energy is 4.66 eV (5.2 across c and 3.3 along c). The plasmon is given for light polarised across c, where the crystal conducts best. That polarisation's ε₁ first rises through zero at 3.09 eV, but with an ε₂ of 6.9 that is too damped to count as a plasmon. The lowest zero that is sharp, or has little loss, is the plasmon at 13.83 eV.", "Up to 8 eV, the mean ε₂ of the transitions between bands has a local peak of 8.1 at 6.0 eV. For light polarised across c, the ε₂ of the transitions between bands is already over 1 at 0.3 eV, the lowest energy that is looked at, so no onset is given. A clear window, in which it stays under 1 just above the plasmon, is looked for only where the plasmon lies under 5 eV.", "Between 0.5 and 5 eV, a small sphere of it in water absorbs with its most prominent peak at 2.96 eV, where its cross-section for each volume is 45 μm² per μm³ and ε is −2.7 + 5.9i for the polarisation that absorbs most. The sphere's plasmon needs ε₁ near −3.5 and a small ε₂.", "From 3.09 eV to 3.25 eV, ε₁ is negative for one polarisation and positive for another, and that is the widest of several such stretches. But to count as hyperbolic it has to be larger in size than ε₂ in both, and no such range is 0.05 eV wide. Within that stretch it comes nearest at 3.19 eV, where ε is 0.59 + 7.3i across c and −0.52 + 5.5i along c."]}, "run_times": {"this_property": ["r²SCAN single point with independent-particle optics (8 atoms, 512 k-points, 131 bands, k·p interpolation between the k-points): 48 s on 4 vCPUs (AMD EPYC)."]}}